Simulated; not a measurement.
{"formula": "Mg3MoO6", "space_group": "R-3", "property": "infrared spectrum", "method": {"name": "r²SCAN, from the harmonic vibrations at Γ and the Born charges", "program": "dft", "known_error": "In our tests of r²SCAN on 200 measured infrared and Raman lines of 41 crystals, half of the frequencies were within 1.6% and nine in ten within 7%, soft ones worst, but no intensity was compared with a measurement."}, "notes": ["By symmetry, the optical modes are 9Ag + 9Eg, seen in Raman spectra alone; and 10Au + 10Eu, seen in infrared spectra alone.", "Only a few kinds of bond are examined in naming a mode's motion, so it may also stretch others.", "The lines are at their harmonic, transverse frequencies. Stability away from Γ wasn't calculated. Intensities are areas, averaged over directions and for a mole of the formula as it's written. A relative one has the largest as 100, and is null where symmetry forbids the line. Brackets give the direction of the field that is absorbed. Only the main shares of the kinetic energy are given.", "The remaining notes are on the crystal's structure and ground state.", "The gap in r²SCAN is typically 20 to 30% too narrow, by our tests."], "caution": "Some of these results are doubtful; see the notes after them.", "structure": {"cell": {"a": 8.607, "c": 10.115}, "sites": [["Mg", "18f", 0.0429, 0.2701, 0.2063], ["Mo", "3a", 0, 0, 0], ["Mo", "3b", 0, 0, 0.5], ["O", "18f", 0.0214, 0.1865, 0.8861], ["O", "18f", 0.0241, 0.1975, 0.3971]], "relaxed_in": "r²SCAN", "starting_structure": "a calculated one from the Alexandria database"}, "values": {"infrared_active_lines": 20, "strongest_line_cm-1": 598, "its_intensity_km_per_mol": 2537, "total_intensity_km_per_mol": 11055, "highest_polar_longitudinal_frequency_cm-1": 814, "lines": [{"frequency_cm-1": 108, "symmetry": "Eu (⊥ c)", "relative_intensity": 13, "raman_active": false, "kinetic_energy": "Mo 50%, Mg 28%, O 22%"}, {"frequency_cm-1": 127, "symmetry": "Au (∥ c)", "relative_intensity": 2, "raman_active": false, "kinetic_energy": "Mo 57%, Mg 36%"}, {"frequency_cm-1": 167, "symmetry": "Eu (⊥ c)", "relative_intensity": 23, "raman_active": false, "kinetic_energy": "Mg 52%, O 37%"}, {"frequency_cm-1": 197, "symmetry": "Au (∥ c)", "relative_intensity": 24, "raman_active": false, "kinetic_energy": "O 72%, Mg 15%"}, {"frequency_cm-1": 197, "symmetry": "Eg", "relative_intensity": null, "raman_active": true, "kinetic_energy": "O 66%, Mg 34%", "motion": "stretches Mg–O"}, {"frequency_cm-1": 224, "symmetry": "Eu (⊥ c)", "relative_intensity": 88, "raman_active": false, "kinetic_energy": "O 56%, Mg 26%, Mo 19%", "motion": "stretches Mg–O"}, {"frequency_cm-1": 237, "symmetry": "Eg", "relative_intensity": null, "raman_active": true, "kinetic_energy": "O 82%, Mg 18%"}, {"frequency_cm-1": 240, "symmetry": "Au (∥ c)", "relative_intensity": 0, "raman_active": false, "kinetic_energy": "Mg 75%"}, {"frequency_cm-1": 258, "symmetry": "Ag", "relative_intensity": null, "raman_active": true, "kinetic_energy": "Mg 52%, O 48%"}, {"frequency_cm-1": 259, "symmetry": "Au (∥ c)", "relative_intensity": 3, "raman_active": false, "kinetic_energy": "O 94%"}, {"frequency_cm-1": 270, "symmetry": "Eg", "relative_intensity": null, "raman_active": true, "kinetic_energy": "Mg 73%, O 27%"}, {"frequency_cm-1": 275, "symmetry": "Ag", "relative_intensity": null, "raman_active": true, "kinetic_energy": "Mg 72%, O 28%"}, {"frequency_cm-1": 277, "symmetry": "Eu (⊥ c)", "relative_intensity": 5, "raman_active": false, "kinetic_energy": "O 63%, Mg 33%", "motion": "stretches Mg–O"}, {"frequency_cm-1": 278, "symmetry": "Ag", "relative_intensity": null, "raman_active": true, "kinetic_energy": "O 79%, Mg 21%"}, {"frequency_cm-1": 280, "symmetry": "Au (∥ c)", "relative_intensity": 0, "raman_active": false, "kinetic_energy": "Mo 36%, O 34%, Mg 30%"}, {"frequency_cm-1": 319, "symmetry": "Eu (⊥ c)", "relative_intensity": 0, "raman_active": false, "kinetic_energy": "O 81%, Mg 16%"}, {"frequency_cm-1": 326, "symmetry": "Ag", "relative_intensity": null, "raman_active": true, "kinetic_energy": "Mg 73%, O 27%", "motion": "stretches Mg–O"}, {"frequency_cm-1": 348, "symmetry": "Eg", "relative_intensity": null, "raman_active": true, "kinetic_energy": "Mg 89%"}, {"frequency_cm-1": 354, "symmetry": "Eu (⊥ c)", "relative_intensity": 14, "raman_active": false, "kinetic_energy": "Mg 43%, Mo 34%, O 23%"}, {"frequency_cm-1": 359, "symmetry": "Au (∥ c)", "relative_intensity": 36, "raman_active": false, "kinetic_energy": "O 57%, Mg 42%", "motion": "stretches Mg–O"}, {"frequency_cm-1": 366, "symmetry": "Eg", "relative_intensity": null, "raman_active": true, "kinetic_energy": "Mg 72%, O 28%"}, {"frequency_cm-1": 368, "symmetry": "Ag", "relative_intensity": null, "raman_active": true, "kinetic_energy": "Mg 64%, O 36%"}, {"frequency_cm-1": 387, "symmetry": "Au (∥ c)", "relative_intensity": 0, "raman_active": false, "kinetic_energy": "O 65%, Mg 25%", "motion": "stretches Mg–O"}, {"frequency_cm-1": 405, "symmetry": "Eu (⊥ c)", "relative_intensity": 50, "raman_active": false, "kinetic_energy": "O 46%, Mg 45%", "motion": "stretches Mg–O"}, {"frequency_cm-1": 453, "symmetry": "Eg", "relative_intensity": null, "raman_active": true, "kinetic_energy": "O 93%"}, {"frequency_cm-1": 455, "symmetry": "Eu (⊥ c)", "relative_intensity": 10, "raman_active": false, "kinetic_energy": "O 60%, Mg 23%, Mo 17%"}, {"frequency_cm-1": 461, "symmetry": "Ag", "relative_intensity": null, "raman_active": true, "kinetic_energy": "O 98%", "motion": "stretches Mg–O"}, {"frequency_cm-1": 474, "symmetry": "Ag", "relative_intensity": null, "raman_active": true, "kinetic_energy": "O 87%", "motion": "stretches Mg–O"}, {"frequency_cm-1": 500, "symmetry": "Au (∥ c)", "relative_intensity": 5, "raman_active": false, "kinetic_energy": "O 51%, Mg 36%"}, {"frequency_cm-1": 505, "symmetry": "Eg", "relative_intensity": null, "raman_active": true, "kinetic_energy": "O 96%", "motion": "stretches Mg–O"}, {"frequency_cm-1": 560, "symmetry": "Au (∥ c)", "relative_intensity": 26, "raman_active": false, "kinetic_energy": "O 79%", "motion": "stretches Mo–O and Mg–O"}, {"frequency_cm-1": 598, "symmetry": "Eu (⊥ c)", "relative_intensity": 100, "raman_active": false, "kinetic_energy": "O 91%", "motion": "stretches Mo–O and Mg–O"}, {"frequency_cm-1": 647, "symmetry": "Eu (⊥ c)", "relative_intensity": 0, "raman_active": false, "kinetic_energy": "O 85%", "motion": "stretches Mo–O"}, {"frequency_cm-1": 654, "symmetry": "Eg", "relative_intensity": null, "raman_active": true, "kinetic_energy": "O 99%", "motion": "stretches Mo–O and Mg–O"}, {"frequency_cm-1": 656, "symmetry": "Au (∥ c)", "relative_intensity": 34, "raman_active": false, "kinetic_energy": "O 93%", "motion": "stretches Mo–O"}, {"frequency_cm-1": 713, "symmetry": "Eg", "relative_intensity": null, "raman_active": true, "kinetic_energy": "O 99%", "motion": "stretches Mo–O"}, {"frequency_cm-1": 818, "symmetry": "Ag", "relative_intensity": null, "raman_active": true, "kinetic_energy": "O 98%", "motion": "stretches Mo–O and Mg–O"}, {"frequency_cm-1": 829, "symmetry": "Ag", "relative_intensity": null, "raman_active": true, "kinetic_energy": "O 99%", "motion": "stretches Mo–O and Mg–O"}]}, "ground_state": {"method": "r²SCAN", "program": "dft", "energy_above_hull_meV_per_atom": 61, "magnetic_order": "none"}, "notes_on_the_results": {"notes": ["The second strongest line, at 224 cm⁻¹, is 88% as strong as the strongest, so a small error could make them change places.", "The Born charges, as means over directions and each element's atoms, are 2.26 for Mg, 7.27 for Mo and −2.34 for O. A line's dipole needn't follow from the mean Born charges, since their principal values run from 1.74 to 2.68 for Mg and from −3.99 to −1.41 for O.", "The remaining notes are on the crystal's structure and ground state.", "Another structure of this formula, one from Alexandria in space group R3, lies 17 meV per atom below the crystal."]}, "run_times": {"this_property": ["r²SCAN DFPT Γ-point phonons, permittivity and Born charges with their ground state (20 atoms, 81 k-points, further k-points of its own for the field's response): 44 s on 16 vCPUs (AMD EPYC)."]}}